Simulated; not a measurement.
{"formula": "Li3PaSn2S6", "space_group": "C2/m", "property": "refractive index and optical absorption", "method": {"name": "r²SCAN by independent particles, moved to HSE06's gap, without excitons, local fields, phonons or spin–orbit coupling", "program": "dft", "known_error": "In our tests on 54 crystals with direct gaps over 1.2 eV, it missed the refractive index measured below the gap by 3% on average, while Abbe numbers were about a quarter too high, and absorption near the edge was often only half the measured."}, "notes": ["If p, d or f levels of Pa form a band edge, spin–orbit coupling mixes them, which can brighten a weak or forbidden transition, though not one that parity forbids. r²SCAN misplaces the f levels of Pa, so the transitions from or to them are unreliable.", "The onsets share the error of HSE06's gap. In our three tests on gaps that end in an empty f level, HSE06 without spin–orbit coupling lay 0 to 1.1 eV above the measured optical gap.", "Coordinates of k are in the reciprocal axes of the conventional cell.", "The remaining notes are on the crystal's structure and ground state.", "Few compounds of Pa have been made, so a missing competing phase is likelier than usual.", "With spin–orbit coupling a gap in r²SCAN is usually too narrow, so it needn't be nearer the real one than the gap without."], "caution": "Some of these results are doubtful; see the notes after them.", "structure": {"cell": {"a": 6.991, "b": 12.264, "c": 6.489, "beta": 110.48}, "sites": [["Li", "2a", 0, 0, 0], ["Li", "4g", 0, 0.3492, 0], ["Pa", "2d", 0, 0.5, 0.5], ["Sn", "4h", 0, 0.1693, 0.5], ["S", "4i", 0.2661, 0, 0.7445], ["S", "8j", 0.2355, 0.346, 0.753]], "relaxed_in": "r²SCAN", "starting_structure": "a calculated one from the Alexandria database"}, "values": {"refractive_index_at_long_wavelengths": 2.7, "electronic_permittivity": 7.28, "refractive_index_at_589_nm": 2.99, "refractive_index_at_589_nm_by_polarisation": {"nearly perpendicular to the ab plane": 2.71, "at 3° from a": 3.11, "along b": 3.12}, "birefringence_at_long_wavelengths": 0.288, "birefringence_at_589_nm": 0.402, "abbe_number": null, "onset_of_direct_absorption_at_1_per_μm_eV": 2.33, "onset_above_band_gap_eV": 0.56, "onset_of_direct_absorption_at_10_per_μm_eV": 2.73, "direct_absorption_at_589_nm_per_μm": 0.27, "efficiency_of_an_ideal_solar_cell_0.5_μm_thick_by_direct_absorption_percent": 13.2}, "ground_state": {"method": "r²SCAN", "program": "dft", "energy_above_hull_meV_per_atom": 48, "magnetic_order": "none"}, "notes_on_the_results": {"notes": ["Every transition is moved up by 0.82 eV, which makes the least direct gap 1.91 eV, as in HSE06. The band gap in HSE06 is 1.77 eV, and without phonons nothing is absorbed between the two.", "The transition across r²SCAN's least direct gap, at the zone-boundary point k = (0, 1, 0), is forbidden or nearly so: its Kane energy 2|p|²/m is under 0.01 eV. The first transition at that point whose mean Kane energy is 1 eV or more lies 1.85 eV higher.", "Direct absorption that is under 1 per μm, but can still matter in a thick piece, begins at the least direct gap of 1.91 eV.", "The polarisations' onsets lie close together: their spread, from where one reaches 1 per μm to where all do, is 0.03 eV.", "Up to 9 eV, the mean ε₂, smoothed by 0.1 eV, has peaks of 2.3 at 2.9 eV, 14 at 4.3 eV, 12 at 6.1 eV and 5.8 at 8.4 eV.", "Light of 589 nm lies above the direct gap, so the index there is the real part of a complex one, which we haven't tested and which can change fast with the wavelength. The mean index rises by 0.3438 from 656 to 486 nm, for an Abbe number of 5.8, which doesn't count, since the crystal absorbs at or near those wavelengths.", "Sunlight (AM1.5G) offers 20.4 mA/cm² above the band gap of 1.77 eV, of which a film 500 nm thick on a mirror, with no reflection at its front, absorbs 9.8 by direct transitions. With only the radiative loss of a perfect absorber with that gap, a film's efficiency would be 13.2%.", "Spin–orbit coupling, which is left out, narrows the least direct gap by 0.15 eV, and may move the onsets by as much.", "The remaining notes are on the crystal's structure and ground state.", "At its size, the gap in r²SCAN is typically 20 to 40% too narrow, by our tests, and can be under half the real one."]}, "run_times": {"this_property": ["HSE06 single point with band energies (12 atoms, 80 k-points, bands at 5 k-points): 2.3 min on 16 vCPUs (Intel Xeon).", "r²SCAN single point with independent-particle optics (12 atoms, 80 k-points, 105 bands, k·p interpolation between the k-points): 85 s on 4 vCPUs (Intel Xeon).", "r²SCAN single point with independent-particle optics (12 atoms, 80 k-points, 1 k-point for the optics, 30 empty bands): 28 s on 4 vCPUs (Intel Xeon).", "Together these used 45 vCPU-minutes."]}}